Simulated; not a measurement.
{"formula": "K2GeI2Cl2", "space_group": "I4/mmm", "property": "spin–orbit splittings at the band edges", "method": {"name": "r²SCAN with spin–orbit coupling", "program": "dft", "known_error": "In our tests on 11 semiconductors with no atom heavier than tellurium, r²SCAN's split-off energies were typically 5% under the measured ones (in Carrier and Wei, arXiv:cond-mat/0403409), while its gaps are usually too narrow, and its spin splittings have had only one test against measurement (Sakano et al., arXiv:1205.3005)."}, "notes": ["The bands, and so the gap, were made self-consistent with spin–orbit coupling, with no atom moved.", "The crystal has an inversion, which with time reversal keeps every level twofold, so no band's spins are split.", "Coordinates of k are in the reciprocal axes of the conventional cell.", "The remaining notes are on the crystal's structure and ground state.", "The gap of a halide in r²SCAN+rVV10 is typically 25 to 35% too narrow, by our tests."], "structure": {"cell": {"a": 5.177, "c": 17.541}, "sites": [["K", "4e", 0, 0, 0.3727], ["Ge", "2a", 0, 0, 0], ["I", "4e", 0, 0, 0.1701], ["Cl", "4c", 0, 0.5, 0]], "relaxed_in": "r²SCAN+rVV10", "starting_structure": "a calculated one from the Open Quantum Materials Database"}, "values": {"r²SCAN_gap_without_the_coupling_eV": 1.57, "r²SCAN_gap_with_the_coupling_eV": 1.5, "valence_top_at": "zone-boundary point k = (0.5, 0.5, 0)", "conduction_bottom_at": "zone-boundary point k = (0.5, 0.5, 0)", "valence_spin_splitting_meV": 0, "valence_spin_splitting_coefficient_α_eV_Å": 0, "conduction_spin_splitting_meV": 0, "conduction_spin_splitting_coefficient_α_eV_Å": 0}, "ground_state": {"method": "r²SCAN+rVV10", "program": "dft", "energy_above_hull_meV_per_atom": 29, "magnetic_order": "none"}, "notes_on_the_results": {"notes": ["Without the coupling, neither edge is a threefold level that lies clear of the other bands, so no split-off energy is given."]}, "run_times": {"this_property": ["r²SCAN single point, 2 runs (7 atoms): 11 s (75 k-points) and 12 s (147 k-points) on 4 vCPUs (Intel Xeon).", "r²SCAN single point with band energies, 2 runs (7 atoms, 75 k-points): 8 s (bands at 16 k-points) and 19 s (bands at 51 k-points) on 4 vCPUs (Intel Xeon).", "r²SCAN+SOC single point with band energies (7 atoms, 75 k-points, with a search for the band edges over many further k-points): 10 s on 16 vCPUs (Intel Xeon).", "Together these used 6.0 vCPU-minutes."]}}